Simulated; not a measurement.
{"formula": "C14H22Cu3O16S2", "space_group": "P-1", "property": "Bader charges", "method": {"name": "r²SCAN+rVV10, with Bader's analysis of the density", "program": "our DFT code", "known_error": "In our tests on over 100 crystals, our DFT code's and VASP's mean charges of an element differed by 0.01 e in the median, and by about 0.3 e at most, in perchlorates, where our DFT code's match a calculation with all the electrons."}, "notes": ["Sites are numbered by element in the order of the structure's list, and are given only where an element's atoms differ by 0.05 e or more.", "A Bader charge is not an oxidation state: in a salt it's usually smaller, and in an alloy it also counts how the atoms share the space.", "Our own script averages the atoms' charges, and gives any maximum of the density on a bond between two like atoms of a non-metal or metalloid to those atoms.", "The remaining notes are on the crystal's structure and ground state.", "r²SCAN binds monovalent Cu in oxides too weakly against divalent Cu and the metal, by about 0.1 eV for each Cu atom in our test against measurement. So it makes Cu₂O unstable against CuO and Cu, though the real one is stable.", "Without a U, the gap in r²SCAN+rVV10 of a compound with moments on an open d shell can be several times too narrow.", "r²SCAN+rVV10 can choose the wrong magnetic order, or give one to a crystal that really has none."], "structure": {"cell": {"a": 5.564, "b": 8.831, "c": 11.971, "alpha": 86.23, "beta": 75.62, "gamma": 78.02}, "sites": [["Cu", "1a", 0, 0, 0], ["Cu", "2i", 0.4456, 0.0932, 0.1069], ["H", "2i", 0.0353, 0.9978, 0.3677], ["H", "2i", 0.0476, 0.3172, 0.1681], ["H", "2i", 0.0915, 0.2335, 0.5021], ["H", "2i", 0.1119, 0.2777, 0.7026], ["H", "2i", 0.1497, 0.8131, 0.6287], ["H", "2i", 0.2473, 0.6902, 0.9556], ["H", "2i", 0.299, 0.9664, 0.5647], ["H", "2i", 0.2839, 0.7037, 0.0804], ["H", "2i", 0.2895, 0.182, 0.9271], ["H", "2i", 0.2918, 0.384, 0.1617], ["H", "2i", 0.3292, 0.3623, 0.3396], ["C", "2i", 0.1512, 0.9358, 0.6356], ["C", "2i", 0.206, 0.954, 0.7503], ["C", "2i", 0.2079, 0.3107, 0.5171], ["C", "2i", 0.2205, 0.3339, 0.6302], ["C", "2i", 0.3406, 0.3846, 0.4255], ["C", "2i", 0.3686, 0.4313, 0.6495], ["C", "2i", 0.4917, 0.4876, 0.4426], ["O", "2i", 0.0168, 0.9786, 0.8359], ["O", "2i", 0.2128, 0.3582, 0.8655], ["O", "2i", 0.2266, 0.2886, 0.1712], ["O", "2i", 0.2618, 0.6236, 0.8174], ["O", "2i", 0.2697, 0.7616, 0.0092], ["O", "2i", 0.3104, 0.084, 0.9712], ["O", "2i", 0.3657, 0.5768, 0.1954], ["O", "2i", 0.4349, 0.9389, 0.7537], ["S", "2i", 0.3704, 0.4579, 0.7948]], "relaxed_in": "r²SCAN+rVV10", "starting_structure": "a measured one from the Crystallography Open Database"}, "values": {"mean_charges_e": {"Cu": 1.28, "H": 0.33, "C": 0.2, "O": -1.29, "S": 3.37}, "charges_of_unlike_sites_e": {"H1": 0.05, "H2": 0.65, "H3": 0.06, "H4": 0.11, "H5": 0.06, "H6": 0.63, "H7": 0.05, "H8": 0.64, "H9": 0.65, "H10": 0.63, "H11": 0.11, "C1": -0.04, "C2": 1.7, "C3": -0.01, "C4": 0.0, "C5": -0.02, "C6": -0.2, "C7": 0.0, "O1": -1.24, "O2": -1.4, "O3": -1.23, "O4": -1.41, "O5": -1.26, "O6": -1.17, "O7": -1.41, "O8": -1.22}, "mean_basin_volumes_Å3": {"Cu": 9.9, "H": 4.4, "C": 10.2, "O": 16.0, "S": 5.2}}, "ground_state": {"method": "r²SCAN+rVV10", "program": "our DFT code", "energy_above_hull_meV_per_atom": 164, "magnetic_order": "antiferromagnetic"}, "notes_on_the_results": {"notes": ["The basins leave out 4% of the cell, where the density is under 0.001 electrons per bohr³."]}, "run_times": {"this_property": ["Our DFT code, r²SCAN+rVV10 single point with Bader charges (114 atoms, 48 k-points, spin-polarised): 4.3 min on 16 vCPUs (AMD EPYC)."]}}